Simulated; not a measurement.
{"formula": "FePd14Zn", "space_group": "Amm2", "property": "relaxed structure and formation energy", "method": {"name": "r²SCAN", "program": "dft", "known_error": "On magnetic metals in our tests, it missed measured formation enthalpies by 0.08 eV per atom and volumes by 2% on average. Its competing phases and elements may have used any of our builds. Put on one zero, their energies agreed within 0.13 meV per atom in nine of ten, but about one magnetic run in fifty ended in another state."}, "notes": ["A learned potential took the relaxation's first steps, and DFT finished it. No distortion of lower symmetry was looked for, except any that an order of spins or orbitals brings, so the crystal may be unstable against one.", "The hull is built from a list of measured and predicted phases of these elements, in the same method. Most of those were relaxed by a learned potential and then loosely by DFT, which in a few left the potential's cell as it was.", "In our tests the cohesive energies of 22 transition metals missed by 0.4 eV per atom on average, and a compound carries its elements' errors in proportion.", "The states at the Fermi level are averaged over about 0.1 eV.", "A label such as Pd1 counts that element's sites, in the structure's order.", "The formation energy is relative to ferromagnetic bcc Fe, fcc Pd (ferromagnetic in r²SCAN, unlike the real metal; the moments lower that metal by about 10 meV per Pd atom) and hcp Zn.", "Our list of phases has no other structure of this formula, so none was compared.", "r²SCAN puts the magnetic metals Cr, Fe and Co too low in energy beside many of their compounds, so one that has been made can seem unstable, most of all where that element is among its competing phases. In our tests, the formation energies of CoSb, Co₂P, Zr₂Co, HfCo₂, FeGe, FeSi and Cr₃Si lay about 0.1 to 0.2 eV per atom above measured ones, but those of Pt's alloys with Cr or Fe (CrPt₃, FePt, FePt₃ and Fe₃Pt) lay about as far below.", "r²SCAN can give a metal moments that are too large, or that the real one lacks, and can choose the wrong order."], "values": {"formation_energy_eV_per_atom": -0.109, "energy_above_hull_meV_per_atom": 42, "cohesive_energy_eV_per_atom": 4.08, "band_gap_eV": 0.0, "states_at_fermi_level_per_eV_per_atom": 0.96, "unenhanced_sommerfeld_coefficient_mJ_per_K2_per_mol_of_atoms": 2.26, "density_g_per_cm3": 11.35, "volume_Å3_per_atom": 14.74, "magnetic_order": "ferromagnetic", "kind_of_order_is_decided_in_this_method": true, "net_moment_μB_per_formula_unit": 7.4, "dimensions_of_bonding": 3, "is_polar": true, "nearest_neighbours_Å": {"Fe–Pd": 2.64, "Pd–Zn": 2.64, "Pd–Pd": 2.7}, "neighbours": {"Fe": "10 Pd at 2.64 to 2.82 Å and 2 Zn at 2.79 Å [anticuboctahedron]", "Pd1, Pd2 and Pd6": "12 Pd at 2.73 to 2.84 Å [anticuboctahedron]", "Pd3": "11 Pd at 2.70 to 2.79 Å and 1 Fe at 2.73 Å [cuboctahedron]", "Pd4": "11 Pd at 2.72 to 2.79 Å and 1 Zn at 2.77 Å [cuboctahedron]", "Pd5": "2 Fe at 2.67 and 2.82 Å, 2 Zn at 2.70 and 2.79 Å and 8 Pd at 2.70 to 2.79 Å [anticuboctahedron]", "Pd7": "1 Zn at 2.64 Å, 1 Fe at 2.64 Å and 10 Pd at 2.72 to 2.84 Å [cuboctahedron]", "Zn": "10 Pd at 2.64 to 2.79 Å and 2 Fe at 2.79 Å [anticuboctahedron]"}, "lowest_mixture_of_other_formulas": [{"formula": "FePd8", "space_group": "I4/mmm", "share_of_atoms": 0.562, "formation_energy_eV_per_atom": -0.104, "structure_is_from": "OQMD"}, {"formula": "Pd8Zn", "space_group": "I4/mmm", "share_of_atoms": 0.375, "formation_energy_eV_per_atom": -0.166, "structure_is_from": "OQMD"}, {"formula": "Pd2Zn", "space_group": "Pnma", "share_of_atoms": 0.062, "formation_energy_eV_per_atom": -0.48, "structure_is_from": "the Materials Project"}], "energy_above_that_mixture_meV_per_atom": 42}, "structure": {"cell": {"a": 8.951, "b": 5.573, "c": 9.454}, "sites": [["Fe", "2a", 0, 0, 0], ["Pd", "2b", 0.5, 0, 0.1592], ["Pd", "2b", 0.5, 0, 0.6583], ["Pd", "4c", 0.2475, 0, 0.8312], ["Pd", "4c", 0.2494, 0, 0.3314], ["Pd", "4d", 0, 0.2495, 0.2598], ["Pd", "4e", 0.5, 0.2497, 0.9103], ["Pd", "8f", 0.2369, 0.2489, 0.0784], ["Zn", "2a", 0, 0, 0.5043]], "relaxed_in": "r²SCAN", "before_relaxation": {"source": "a calculated one from the Alexandria database", "space_group": "Amm2", "cell": {"a": 9.051, "b": 5.615, "c": 9.539}, "sites": [["Fe", "2a", 0, 0, 0], ["Pd", "2b", 0.5, 0, 0.1596], ["Pd", "2b", 0.5, 0, 0.6595], ["Pd", "4c", 0.2471, 0, 0.832], ["Pd", "4c", 0.2495, 0, 0.3318], ["Pd", "4d", 0, 0.2493, 0.2592], ["Pd", "4e", 0.5, 0.2499, 0.9107], ["Pd", "8f", 0.2381, 0.2488, 0.0791], ["Zn", "2a", 0, 0, 0.5046]]}}, "run_times": {"relaxation_and_ground_state": ["The learned potential PET-OMat, first guess at the structure, which DFT may not use (16 atoms): 12 s on 4 vCPUs (Intel Xeon).", "r²SCAN single point, 2 runs (16 atoms): 47 s (48 k-points, spin-polarised) and 58 s (180 k-points, light settings) on 4 vCPUs (Intel Xeon).", "r²SCAN single point, 12 runs (spin-polarised): from 15 s (16 atoms, 180 k-points, light settings) to 6.4 min (32 atoms, 384 k-points) on 16 vCPUs, summing to 24 min.", "r²SCAN relaxation, 2 runs (spin-polarised, 5 steps): 41 s (16 atoms, 180 k-points) and 4.4 min (32 atoms, 96 k-points) on 16 vCPUs.", "r²SCAN single point with band energies (16 atoms, 1,008 k-points, bands at 188 k-points, spin-polarised): 3.4 min on 16 vCPUs (Intel Xeon).", "Together these used 8.8 vCPU-hours."]}}